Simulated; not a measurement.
{"formula": "BaLa2O4", "space_group": "Cmcm", "property": "electronic permittivity and Born charges", "method": {"name": "HSE06 perturbation theory, with the ions held, on the structure from r²SCAN", "program": "dft", "known_error": "In our tests of HSE06 on 19 crystals without moments, the electronic permittivity was typically 2% from the measured one, and at worst 35% too low."}, "notes": ["The indices and the reflectance, at normal incidence, hold well below the gap and above the vibrations, and the polarisability is by Clausius and Mossotti's relation. A single permittivity is a mean over directions, and the single index and the reflectance follow from the mean electronic permittivity. The principal indices are listed lowest first, and the birefringence is their spread.", "Tensors have x along a and y in the plane of a and b, and a Born tensor is that of the atom at its site's listed position, with a row for each direction of the field. An element's sites are numbered in the structure's order.", "The structure's stability wasn't tested in HSE06.", "The remaining notes are on the crystal's structure and ground state.", "The gap in r²SCAN is typically 20 to 30% too narrow, by our tests."], "caution": "The crystal's structure or ground state is in some doubt; see the notes after the results.", "structure": {"cell": {"a": 3.632, "b": 12.032, "c": 11.789}, "sites": [["Ba", "4c", 0, 0.1131, 0.25], ["La", "8f", 0, 0.3674, 0.0729], ["O", "4a", 0, 0, 0], ["O", "4c", 0, 0.4585, 0.25], ["O", "8f", 0, 0.2628, 0.6053]], "relaxed_in": "r²SCAN", "starting_structure": "a calculated one from the Alexandria database"}, "values": {"electronic_permittivity": 3.87, "refractive_index": 1.97, "principal_refractive_indices": [1.922, 1.984, 1.998], "birefringence": 0.075, "reflectance_below_the_gap": 0.106, "electronic_polarisability_Å3_per_formula_unit": 15.0, "electronic_permittivity_tensor": [[3.99, 0, 0], [0, 3.94, 0], [0, 0, 3.69]], "born_charges_e": [{"site": "Ba", "mean": 2.65, "tensor": [[2.79, 0, 0], [0, 2.75, 0], [0, 0, 2.43]]}, {"site": "La", "mean": 4.01, "tensor": [[4.16, 0, 0], [0, 4.07, 0.45], [0, 0.52, 3.79]]}, {"site": "O1", "mean": -2.66, "tensor": [[-3.15, 0, 0], [0, -2.85, 0.62], [0, 0.53, -1.98]]}, {"site": "O2", "mean": -2.73, "tensor": [[-2.06, 0, 0], [0, -2.67, 0], [0, 0, -3.46]]}, {"site": "O3", "mean": -2.64, "tensor": [[-2.95, 0, 0], [0, -2.68, 0], [0, 0.04, -2.29]]}]}, "ground_state": {"method": "r²SCAN", "program": "dft", "energy_above_hull_meV_per_atom": 40, "magnetic_order": "none"}, "notes_on_the_results": {"notes": ["The remaining notes are on the crystal's structure and ground state.", "The crystal lies 40 meV per atom above another structure of this formula, one from the Materials Project in space group Pnma."]}, "run_times": {"this_property": ["HSE06 single point (14 atoms, 12 k-points): 11 s on 16 vCPUs (AMD EPYC).", "HSE06 DFPT permittivity and Born charges with their ground state (14 atoms, 12 k-points, further k-points of its own for the field's response): 48 s on 16 vCPUs (AMD EPYC).", "Together these used 16 vCPU-minutes."]}}